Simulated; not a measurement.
{"formula": "La2MgRh4As3", "space_group": "P-4m2", "property": "Bader charges", "method": {"name": "r²SCAN, with Bader's analysis of the density", "program": "our DFT code", "known_error": "In our tests on over 100 crystals, our DFT code's and VASP's mean charges of an element differed by 0.01 e in the median, and by about 0.3 e at most, in perchlorates, where our DFT code's match a calculation with all the electrons."}, "notes": ["Sites are numbered by element in the order of the structure's list, and are given only where an element's atoms differ by 0.05 e or more.", "A Bader charge is not an oxidation state: in a salt it's usually smaller, and in an alloy it also counts how the atoms share the space.", "Our own script averages the atoms' charges, and gives any maximum of the density on a bond between two like atoms of a non-metal or metalloid to those atoms.", "Electrons between the atoms, as in an electride, count as an atom's unless the density has a maximum there."], "values": {"mean_charges_e": {"La": 1.56, "Mg": 1.55, "Rh": -0.78, "As": -0.52}, "charges_of_unlike_sites_e": {"Rh1": -0.36, "Rh2": -0.37, "Rh3": -1.19, "As1": -0.87, "As2": -0.35}, "mean_basin_volumes_Å3": {"La": 20.7, "Mg": 5.9, "Rh": 20.4, "As": 19.2}}, "structure": {"cell": {"a": 4.149, "c": 10.834}, "sites": [["La", "2g", 0, 0.5, 0.2526], ["Mg", "1a", 0, 0, 0], ["Rh", "1c", 0.5, 0.5, 0.5], ["Rh", "1d", 0, 0, 0.5], ["Rh", "2g", 0, 0.5, 0.8541], ["As", "1b", 0.5, 0.5, 0], ["As", "2g", 0, 0.5, 0.63]], "relaxed_in": "r²SCAN", "starting_structure": "a calculated one from the Alexandria database"}, "ground_state": {"method": "r²SCAN", "program": "our DFT code", "energy_above_hull_meV_per_atom": 41, "magnetic_order": "none"}, "run_times": {"this_property": ["Our DFT code, r²SCAN single point with Bader charges (10 atoms, 486 k-points): 63 s on 4 vCPUs (Intel Xeon)."]}}